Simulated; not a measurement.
{"material": "amorphous Zr₀.₈Si₀.₂O₂ on Si", "family": "amorphous insulators on silicon, germanium and other cubic channels", "design": {"channel": "Si", "host": "Zr", "guest": "Si", "share": 0.2, "nitrogen": 0}, "what": "one cell of amorphous Zr₀.₈Si₀.₂O₂", "formula": "Zr28O70Si7", "method": "Quenched from the melt with the learned potential PET-MAD, which also gave the vibrations, and relaxed with its cell in r²SCAN (our DFT code). The gap with vibrations is from one snapshot, so its difference from the gap at rest is noisy. A gap is at Γ. It passes over one filled level for every 20 anions, and up to as many empty ones that are spread over fewer than ten atoms. The optical permittivity is from r²SCAN in VASP.", "check_against_measurements": {"summary": "This method failed its check, against internal photoemission from one group on 12 channels and photoemission from seven groups on silicon. Between channels, a change in the insulator's conduction edge over the channel's valence edge was 0.68 eV off (root mean square), where 0.5 was allowed and predicting no change gives 0.70. A change of insulator was 0.69 eV off for electrons, against 0.64, and 0.87 for holes, against 0.92. Without silica, both were about twice as far off as predicting no change. Against internal photoemission, the conduction edges of insulators other than silica lay 0.5 eV too low on silicon, on average, and 0.5 eV too high on germanium. Barriers for holes were 0.7 eV too high on average, and Al₂O₃'s and HfO₂'s on silicon 0.9 to 2.3 eV too high. Nine of the alloy channels weren't compared, SiGe among them. The channel's gap, which the barrier for electrons subtracts, is unchecked, as are the density, the permittivity and the bonds.", "properties": {}}, "caveats": ["By our own rule, a cell is partly crystallised if its cations' strongest Bragg peak is over half a perfect crystal's. Glassy ones have 0.15 to 0.4 of it, and some lie between.", "The hybrid's gaps of these glasses can miss those of real films by about 2 eV either way. Silica's is 9.9 eV against a measured 8.9 (Afanas'ev and Stesmans, 2000)."], "quench_ps": 14.4, "partly_crystallised": false, "density_g_cm3": 4.404, "optical_permittivity_zz": 3.775, "gap_ev": {"r2scan": 4.271, "hse06": 5.359, "dielectric_dependent_pbe0": 6.272, "dielectric_dependent_pbe0_with_vibrations": 6.117}, "cations": {"Si": {"anions_around": 4.0, "median_bond_angstrom": 1.636}, "Zr": {"anions_around": 6.286, "median_bond_angstrom": 2.117}}, "largest_force_left_ev_angstrom": 0.038, "structure_from_learned_potential": {"lattice_angstrom": [[11.295, 0.0, 0.0], [0.0, 11.295, 0.0], [0.0, 0.0, 11.295]], "sites_fractional": [["O", 0.2164, 0.2297, 0.0996], ["O", 0.0035, 0.3515, 0.0212], ["O", 0.3178, 0.6711, 0.8759], ["O", 0.0579, 0.1554, 0.2823], ["O", 0.6408, 0.8054, 0.8594], ["O", 0.4518, 0.342, 0.2843], ["O", 0.9915, 0.6593, 0.9508], ["Zr", 0.7054, 0.6425, 0.4659], ["Zr", 0.4123, 0.2304, 0.4245], ["O", 0.2898, 0.5861, 0.2767], ["Zr", 0.436, 0.6161, 0.1775], ["O", 0.1061, 0.1927, 0.839], ["O", 0.3542, 0.4641, 0.0803], ["Zr", 0.1877, 0.4895, 0.3697], ["Zr", 0.481, 0.5029, 0.5895], ["O", 0.219, 0.2934, 0.4036], ["Zr", 0.3995, 0.5077, 0.9083], ["O", 0.1716, 0.7912, 0.9837], ["O", 0.3173, 0.8645, 0.534], ["O", 0.6779, 0.836, 0.4258], ["Zr", 0.9366, 0.492, 0.9259], ["Zr", 0.8873, 0.0439, 0.9791], ["Zr", 0.5825, 0.9996, 0.8208], ["O", 0.5096, 0.1643, 0.0755], ["O", 0.8448, 0.8828, 0.0612], ["O", 0.2994, 0.4867, 0.5219], ["Zr", 0.142, 0.6608, 0.8445], ["O", 0.7136, 0.3436, 0.133], ["O", 0.7144, 0.0126, 0.9437], ["O", 0.1806, 0.9071, 0.7605], ["Si", 0.8356, 0.6262, 0.1869], ["O", 0.6593, 0.9293, 0.6678], ["O", 0.8161, 0.2757, 0.6507], ["O", 0.3629, 0.1342, 0.2496], ["Zr", 0.7584, 0.495, 0.7178], ["O", 0.8761, 0.1634, 0.1028], ["Si", 0.2289, 0.4594, 0.6491], ["O", 0.8304, 0.5208, 0.5467], ["O", 0.5499, 0.3977, 0.9109], ["Si", 0.5796, 0.8366, 0.3202], ["O", 0.1461, 0.4868, 0.8972], ["O", 0.6034, 0.4019, 0.6824], ["O", 0.8804, 0.1371, 0.8168], ["Zr", 0.0097, 0.8091, 0.0596], ["Zr", 0.6367, 0.3829, 0.2999], ["Zr", 0.4621, 0.0122, 0.1475], ["Si", 0.3367, 0.9435, 0.4167], ["O", 0.3742, 0.0669, 0.4879], ["O", 0.5084, 0.9386, 0.9832], ["O", 0.9918, 0.2369, 0.4888], ["Zr", 0.9775, 0.6211, 0.59], ["O", 0.7824, 0.584, 0.3122], ["Zr", 0.7853, 0.223, 0.4788], ["Zr", 0.0503, 0.1954, 0.6692], ["O", 0.8615, 0.5053, 0.1053], ["O", 0.0223, 0.7517, 0.7214], ["O", 0.6171, 0.9056, 0.1964], ["O", 0.1632, 0.5838, 0.6763], ["O", 0.0757, 0.587, 0.4515], ["O", 0.5469, 0.7003, 0.3033], ["O", 0.9538, 0.7052, 0.1938], ["O", 0.3496, 0.3047, 0.9118], ["Zr", 0.3444, 0.8385, 0.9585], ["Si", 0.0352, 0.8931, 0.7512], ["O", 0.3469, 0.4387, 0.7327], ["O", 0.7133, 0.6634, 0.6623], ["O", 0.8728, 0.7522, 0.5152], ["O", 0.4971, 0.5925, 0.7539], ["O", 0.4335, 0.1034, 0.7564], ["O", 0.3022, 0.988, 0.0665], ["Si", 0.7806, 0.2338, 0.7866], ["Zr", 0.4797, 0.28, 0.7667], ["O", 0.7966, 0.3542, 0.8626], ["O", 0.6084, 0.2324, 0.4184], ["O", 0.4293, 0.8763, 0.7737], ["O", 0.8053, 0.0543, 0.467], ["O", 0.4033, 0.778, 0.1105], ["O", 0.0454, 0.3825, 0.2976], ["Zr", 0.3895, 0.2823, 0.1195], ["O", 0.5772, 0.5057, 0.1863], ["O", 0.5186, 0.6084, 0.0001], ["Zr", 0.6613, 0.4905, 0.0206], ["O", 0.1792, 0.1008, 0.6211], ["Zr", 0.6772, 0.8377, 0.0277], ["O", 0.4331, 0.2957, 0.5848], ["O", 0.8117, 0.3203, 0.337], ["O", 0.7287, 0.6812, 0.1049], ["O", 0.5255, 0.6732, 0.5426], ["O", 0.9821, 0.9139, 0.8825], ["Zr", 0.1796, 0.062, 0.1894], ["Zr", 0.3106, 0.9886, 0.6652], ["Zr", 0.8035, 0.9106, 0.5622], ["Zr", 0.1672, 0.3089, 0.945], ["O", 0.0515, 0.9822, 0.0989], ["Si", 0.0783, 0.2608, 0.3741], ["O", 0.7643, 0.5651, 0.8899], ["O", 0.9595, 0.9676, 0.653], ["O", 0.6052, 0.4836, 0.451], ["O", 0.458, 0.9172, 0.3388], ["O", 0.6441, 0.1821, 0.7871], ["Zr", 0.5567, 0.7468, 0.7089], ["O", 0.2294, 0.9527, 0.3246], ["Zr", 0.893, 0.3197, 0.1685], ["O", 0.9428, 0.514, 0.7452], ["O", 0.1371, 0.3519, 0.6525]]}, "structure_after_r2scan": {"lattice_angstrom": [[10.965, -0.126, -0.172], [-0.126, 11.712, 0.046], [-0.172, 0.046, 11.369]], "sites_fractional": [["O", 0.2189, 0.2152, 0.0882], ["O", 0.9993, 0.3512, 0.0224], ["O", 0.3279, 0.6673, 0.8656], ["O", 0.0695, 0.1502, 0.2811], ["O", 0.6248, 0.787, 0.8651], ["O", 0.4531, 0.3321, 0.2853], ["O", 0.0026, 0.6501, 0.9637], ["Zr", 0.6981, 0.6554, 0.4602], ["Zr", 0.4105, 0.229, 0.4306], ["O", 0.2757, 0.5802, 0.2662], ["Zr", 0.4303, 0.6112, 0.1791], ["O", 0.1014, 0.2101, 0.8262], ["O", 0.348, 0.4449, 0.0781], ["Zr", 0.1778, 0.4868, 0.3683], ["Zr", 0.4901, 0.5017, 0.586], ["O", 0.2233, 0.2984, 0.401], ["Zr", 0.39, 0.4984, 0.911], ["O", 0.1726, 0.7919, 0.9642], ["O", 0.3193, 0.8731, 0.5382], ["O", 0.6774, 0.8357, 0.4187], ["Zr", 0.9372, 0.4931, 0.9335], ["Zr", 0.8863, 0.036, 0.9976], ["Zr", 0.5789, 0.0059, 0.8204], ["O", 0.5072, 0.1622, 0.0642], ["O", 0.8435, 0.8692, 0.0666], ["O", 0.301, 0.4948, 0.5155], ["Zr", 0.1413, 0.6545, 0.8425], ["O", 0.7, 0.3447, 0.1339], ["O", 0.7128, 0.9954, 0.9472], ["O", 0.1759, 0.935, 0.7657], ["Si", 0.8392, 0.6254, 0.1913], ["O", 0.6459, 0.9422, 0.6741], ["O", 0.846, 0.2298, 0.6536], ["O", 0.3688, 0.1299, 0.246], ["Zr", 0.738, 0.5041, 0.7392], ["O", 0.8678, 0.1585, 0.1161], ["Si", 0.232, 0.4739, 0.6419], ["O", 0.802, 0.5495, 0.5741], ["O", 0.5533, 0.4047, 0.9048], ["Si", 0.5744, 0.8361, 0.3145], ["O", 0.1606, 0.4841, 0.8975], ["O", 0.6128, 0.3876, 0.6726], ["O", 0.8768, 0.1415, 0.859], ["Zr", 0.0122, 0.8047, 0.0562], ["Zr", 0.636, 0.383, 0.3101], ["Zr", 0.4678, 0.0151, 0.1428], ["Si", 0.3383, 0.9455, 0.4187], ["O", 0.3817, 0.0669, 0.4834], ["O", 0.5055, 0.9383, 0.9825], ["O", 0.9927, 0.235, 0.4763], ["Zr", 0.9744, 0.6314, 0.593], ["O", 0.7887, 0.5931, 0.3196], ["Zr", 0.7879, 0.2054, 0.479], ["Zr", 0.0595, 0.2119, 0.655], ["O", 0.8612, 0.5041, 0.117], ["O", 0.0338, 0.7591, 0.7266], ["O", 0.615, 0.9015, 0.1935], ["O", 0.1646, 0.5907, 0.6722], ["O", 0.0588, 0.5634, 0.4579], ["O", 0.5411, 0.7024, 0.3029], ["O", 0.9622, 0.7028, 0.1919], ["O", 0.3466, 0.3075, 0.8955], ["Zr", 0.3501, 0.8322, 0.95], ["Si", 0.0316, 0.896, 0.7608], ["O", 0.3575, 0.4613, 0.7259], ["O", 0.721, 0.7457, 0.6335], ["O", 0.8927, 0.759, 0.5041], ["O", 0.5696, 0.5864, 0.7373], ["O", 0.4311, 0.1092, 0.757], ["O", 0.3041, 0.9723, 0.0762], ["Si", 0.7924, 0.2288, 0.789], ["Zr", 0.483, 0.2815, 0.7652], ["O", 0.8107, 0.3591, 0.8355], ["O", 0.6063, 0.2387, 0.4327], ["O", 0.4261, 0.8839, 0.7718], ["O", 0.7908, 0.0453, 0.4674], ["O", 0.4109, 0.7627, 0.098], ["O", 0.0427, 0.3713, 0.2878], ["Zr", 0.3927, 0.2742, 0.1218], ["O", 0.5735, 0.5062, 0.1998], ["O", 0.5091, 0.5946, 0.007], ["Zr", 0.6552, 0.4934, 0.0363], ["O", 0.1834, 0.1122, 0.6091], ["Zr", 0.6693, 0.8291, 0.0275], ["O", 0.4216, 0.2974, 0.5886], ["O", 0.8074, 0.3103, 0.3359], ["O", 0.725, 0.6747, 0.1086], ["O", 0.5161, 0.6695, 0.5421], ["O", 0.9727, 0.9073, 0.8887], ["Zr", 0.1838, 0.0556, 0.1898], ["Zr", 0.3074, 0.9979, 0.6646], ["Zr", 0.7996, 0.8988, 0.566], ["Zr", 0.1646, 0.3096, 0.9451], ["O", 0.0497, 0.9753, 0.1001], ["Si", 0.0824, 0.2565, 0.3655], ["O", 0.7649, 0.558, 0.9077], ["O", 0.947, 0.9611, 0.6626], ["O", 0.6007, 0.4898, 0.4454], ["O", 0.4553, 0.9149, 0.3368], ["O", 0.6483, 0.185, 0.791], ["Zr", 0.5576, 0.7619, 0.6991], ["O", 0.2241, 0.9528, 0.3285], ["Zr", 0.884, 0.3145, 0.1672], ["O", 0.9423, 0.5407, 0.7585], ["O", 0.1405, 0.3661, 0.6412]]}, "run_times": ["r²SCAN and HSE06 on the channel's crystal in our DFT code (8 atoms): 26 s on 16 vCPUs (Intel Xeon).", "melt, quench and vibrations of the glass with PET-MAD, 6 runs (105 atoms): 1,976 to 2,163 s each on 4 vCPUs (AMD EPYC).", "r²SCAN relaxation of the glass in our DFT code, 6 runs (105 atoms): 172 to 545 s each on 16 vCPUs (AMD EPYC, Intel Xeon).", "levels of the glass in our DFT code, once with HSE06 and twice with dielectric-dependent PBE0, 6 runs (105 atoms): 219 to 463 s each on 16 vCPUs (AMD EPYC, Intel Xeon).", "melt and quench of the insulator on the channel with PET-MAD, 10 runs (224 atoms): 562 to 1,239 s each on 16 vCPUs (AMD EPYC, Intel Xeon).", "r²SCAN relaxation of the stack in our DFT code, 10 runs (224 atoms): 140 to 403 s each on 16 vCPUs (AMD EPYC, Intel Xeon)."]}